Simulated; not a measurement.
{"formula": "RbTlSe5", "space_group": "Cm", "property": "orbital make-up of the electronic states", "method": {"name": "r²SCAN+rVV10, with Löwdin's projections of the states", "program": "our DFT code", "known_error": "In our tests on 61 crystals, our DFT code and VASP agreed within 0.05 eV on a centre and 1 point on a share nine times in ten, but another choice of orbitals often changes a share by 10 to 60% of itself, and typically moves a centre by 0.1 eV, or by 0.3 for an early metal's d and 0.7 for a metal's p."}, "notes": ["Our DFT code projects the states on free atoms' orbitals, made orthogonal by Löwdin's method, and our own script averages over energy, so counts and shares are approximate.", "A shell's centre is the mean energy of the middle 80% of its filled states, over all its element's atoms, and its marks are the means around their 10% and 90% points. Its count includes its share of the bonds, so a formally empty shell has one too.", "Energies are from the valence-band top, and states are counted down to −17 eV. A shell may have gaps between its marks, so its centre is a mean and needn't be a level. Weight in a distant band can pull a mark far out, and the centre too.", "The shares of the highest filled and the lowest empty state are means over any states that are degenerate with them. Those within 0.3 eV can differ, since a flatter band nearby can outweigh that state.", "The rest of the states lies in shells that aren't named, such as most elements' outer s, or in no orbital, as between the atoms. Most metals' empty p shells aren't projected on, so their neighbours' counts and shares take in part of that weight.", "These states are calculated without spin–orbit coupling, which would split Rb 4p, Se 4p and Tl 6p.", "The remaining notes are on the crystal's structure and ground state.", "Without spin–orbit coupling, a narrow gap in r²SCAN+rVV10 of a compound of Sb, Te, Hg or Tl can be too wide as well as too narrow."], "structure": {"cell": {"a": 10.733, "b": 8.403, "c": 5.012, "beta": 116.44}, "sites": [["Rb", "2a", 0, 0, 0], ["Tl", "2a", 0.3706, 0, 0.7191], ["Se", "2a", 0.6782, 0, 0.3397], ["Se", "4b", 0.0863, 0.2748, 0.595], ["Se", "4b", 0.261, 0.2682, 0.0929]], "relaxed_in": "r²SCAN+rVV10", "starting_structure": "a calculated one from the Open Quantum Materials Database"}, "values": {"filled_shells": {"Rb 4p": {"electrons_per_atom": 6.0, "centre_eV": -10.87, "lower_mark_eV": -11.2, "upper_mark_eV": -10.7}, "Tl 6s": {"electrons_per_atom": 1.9, "centre_eV": -4.91, "lower_mark_eV": -6.0, "upper_mark_eV": -1.6}, "Tl 6p": {"electrons_per_atom": 1.0, "centre_eV": null, "lower_mark_eV": null, "upper_mark_eV": -0.8}, "Se 4p": {"electrons_per_atom": 4.2, "centre_eV": -2.94, "lower_mark_eV": -6.5, "upper_mark_eV": -0.7}}, "shares_within_0.3_eV_of_the_valence_band_top_percent": {"Se 4p": 90, "Tl 6s": 3, "Tl 6p": 2, "the rest": 5}, "shares_within_0.3_eV_of_the_conduction_band_bottom_percent": {"Se 4p": 69, "Tl 6p": 14, "the rest": 16}, "shares_of_the_highest_filled_state_percent": {"Se 4p": 99, "the rest": 1}, "shares_of_the_lowest_empty_state_percent": {"Se 4p": 67, "Tl 6p": 16, "the rest": 17}}, "ground_state": {"method": "r²SCAN+rVV10", "program": "our DFT code", "energy_above_hull_meV_per_atom": 17, "magnetic_order": "none"}, "notes_on_the_results": {"notes": ["Part of Tl 6p lies far down, among the s bands, which pull its lower mark down to −14.4 eV, and can pull its centre too, which comes out at −4.33 eV, so neither is given as a value.", "The highest energy at which Rb 4p holds most of the states is −10.61 eV, with no empty range between that and the next filled states."]}, "run_times": {"this_property": ["Our DFT code, r²SCAN+rVV10 single point with density of states (7 atoms, 175 k-points, 1,053-point k-mesh for the density of states): 93 s on 16 vCPUs (Intel Xeon)."]}}